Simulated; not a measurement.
{"formula": "Mg11Ni4In9", "space_group": "Cmmm", "property": "orbital make-up of the electronic states", "method": {"name": "r²SCAN, with Löwdin's projections of the states", "program": "our DFT code", "known_error": "In our tests on 61 crystals, our DFT code and VASP agreed within 0.05 eV on a centre and 1 point on a share nine times in ten, but another choice of orbitals often changes a share by 10 to 60% of itself, and typically moves a centre by 0.1 eV, or by 0.3 for an early metal's d and 0.7 for a metal's p."}, "notes": ["Our DFT code projects the states on free atoms' orbitals, made orthogonal by Löwdin's method, and our own script averages over energy, so counts and shares are approximate.", "A shell's centre is the mean energy of the middle 80% of its filled states, over all its element's atoms, and its marks are the means around their 10% and 90% points. Its count includes its share of the bonds, so a formally empty shell has one too.", "Energies are from the Fermi level, and states are counted down to −12 eV, or −17 for In 5s and In 5p. A shell may have gaps between its marks, so its centre is a mean and needn't be a level. Weight in a distant band can pull a mark far out, and the centre too.", "Densities of states are of both spins, and are converged to about 5%, except beside narrow peaks and in dips. Those at the Fermi level are averaged over about 0.1 eV, so beside a steep edge they take in its tail.", "The rest of the states lies in shells that aren't named, such as most elements' outer s, or in no orbital, as between the atoms. Most metals' empty p shells aren't projected on, so their neighbours' counts and shares take in part of that weight.", "These states are calculated without spin–orbit coupling, which would split In 5p."], "values": {"filled_shells": {"Ni 3d": {"electrons_per_atom": 9.1, "centre_eV": -1.65, "lower_mark_eV": -2.5, "upper_mark_eV": -0.9}, "In 5s": {"electrons_per_atom": 1.5, "centre_eV": -5.62, "lower_mark_eV": -8.3, "upper_mark_eV": -1.7}, "In 5p": {"electrons_per_atom": 2.8, "centre_eV": -2.95, "lower_mark_eV": -6.4, "upper_mark_eV": -0.6}}, "states_at_the_fermi_level_per_eV_per_atom": 0.39, "mean_states_per_eV_per_atom_in_ranges_from_the_fermi_level": {"−1.5 to 0 eV": 0.65, "−0.3 to 0 eV": 0.41, "0 to 0.3 eV": 0.41, "0 to 1.5 eV": 0.38}, "shares_at_the_fermi_level_percent": {"In 5p": 49, "Ni 3d": 21, "In 5s": 9, "the rest": 21}, "states_at_the_fermi_level_per_eV_per_atom_of_its_element": {"Ni 3d": 0.48, "In 5s": 0.094, "In 5p": 0.51}}, "structure": {"cell": {"a": 12.674, "b": 18.848, "c": 4.023}, "sites": [["Mg", "2a", 0, 0, 0], ["Mg", "4g", 0.3112, 0, 0], ["Mg", "4i", 0, 0.1668, 0], ["Mg", "4i", 0, 0.3738, 0], ["Mg", "8p", 0.2437, 0.337, 0], ["Ni", "8q", 0.1454, 0.4038, 0.5], ["In", "2c", 0.5, 0, 0.5], ["In", "8q", 0.1185, 0.2619, 0.5], ["In", "8q", 0.1431, 0.0794, 0.5]], "relaxed_in": "r²SCAN", "starting_structure": "a calculated one from the Alexandria database"}, "ground_state": {"method": "r²SCAN", "program": "our DFT code", "energy_above_hull_meV_per_atom": 40, "magnetic_order": "none"}, "notes_on_the_results": {"notes": ["Within 1.5 eV of the Fermi level the density of states, per eV and atom and averaged over about 0.1 eV, is highest (1.71) at the lower end of that range. Within 1.5 eV of the Fermi level it is lowest (0.32) at +1.45 eV."]}, "run_times": {"this_property": ["Our DFT code, r²SCAN single point with density of states (24 atoms, 144 k-points, 784-point k-mesh for the density of states): 61 s on 16 vCPUs (AMD EPYC)."]}}